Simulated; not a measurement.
{"formula": "Y2ZrAlN", "space_group": "P4/mmm", "property": "relaxed structure and formation energy", "method": {"name": "r²SCAN", "program": "dft", "known_error": "On compounds other than oxides and halides in our tests, it missed measured formation enthalpies by 0.06 eV per atom and volumes by 1.6% on average. Its competing phases and elements may have used any of our builds. Put on one zero, their energies agreed within 0.13 meV per atom in nine of ten, but about one magnetic run in fifty ended in another state."}, "notes": ["A learned potential took the relaxation's first steps, and DFT finished it. No distortion of lower symmetry was looked for, except any that an order of spins or orbitals brings, so the crystal may be unstable against one.", "The hull is built from a list of measured and predicted phases of these elements, in the same method. Most of those were relaxed by a learned potential and then loosely by DFT, which in a few left the potential's cell as it was.", "In our tests the cohesive energies of 22 transition metals missed by 0.4 eV per atom on average, and a compound carries its elements' errors in proportion.", "The states at the Fermi level are averaged over about 0.1 eV.", "The formation energy is relative to hcp Y (ferromagnetic in r²SCAN, unlike the real metal; the moments lower that metal by about 40 meV per Y atom), ω-Zr (lower in r²SCAN than its usual form), fcc Al and N₂ molecules.", "Our list of phases has no other structure of this formula, so none was compared."], "values": {"formation_energy_eV_per_atom": -0.983, "energy_above_hull_meV_per_atom": 88, "cohesive_energy_eV_per_atom": 5.44, "band_gap_eV": 0.0, "states_at_fermi_level_per_eV_per_atom": 0.54, "unenhanced_sommerfeld_coefficient_mJ_per_K2_per_mol_of_atoms": 1.27, "density_g_per_cm3": 5.09, "volume_Å3_per_atom": 20.23, "magnetic_order": "none", "dimensions_of_bonding": 3, "is_polar": false, "nearest_neighbours_Å": {"Zr–N": 2.24, "Y–N": 2.38, "Y–Al": 3.26}, "neighbours": {"Y": "2 N at 2.38 Å (180° apart), 4 Zr at 3.26 Å, 4 Al at 3.26 Å and 4 Y at 3.36 Å", "Zr": "2 N at 2.24 Å (180° apart), 8 Y at 3.26 Å and 4 Al at 3.36 Å", "Al": "8 Y at 3.26 Å and 4 Zr at 3.36 Å [cuboctahedron]", "N": "2 Zr at 2.24 Å and 4 Y at 2.38 Å [NZr₂Y₄ octahedron]"}, "lowest_mixture_of_other_formulas": [{"formula": "Y3AlN", "space_group": "Pm-3m", "share_of_atoms": 0.667, "formation_energy_eV_per_atom": -1.059, "structure_is_by_analogy": true}, {"formula": "Zr3AlN", "space_group": "Cmcm", "share_of_atoms": 0.333, "formation_energy_eV_per_atom": -1.095, "structure_is_from": "the Materials Project"}], "energy_above_that_mixture_meV_per_atom": 88}, "structure": {"cell": {"a": 4.756, "c": 4.471}, "sites": [["Y", "2e", 0, 0.5, 0.5], ["Zr", "1a", 0, 0, 0], ["Al", "1c", 0.5, 0.5, 0], ["N", "1b", 0, 0, 0.5]], "relaxed_in": "r²SCAN", "before_relaxation": {"source": "a calculated one from the Alexandria database", "space_group": "P4/mmm", "cell": {"a": 4.77, "c": 4.495}, "sites": [["Y", "2e", 0, 0.5, 0.5], ["Zr", "1a", 0, 0, 0], ["Al", "1c", 0.5, 0.5, 0], ["N", "1b", 0, 0, 0.5]]}}, "notes_on_the_results": {"notes": ["No lower state came from starting with parallel or opposed spins. The first, coarse run had moments, which died in the relaxation."]}, "run_times": {"relaxation_and_ground_state": ["The learned potential PET-MAD, first guess at the structure, which DFT may not use (5 atoms): 8 s on 4 vCPUs (AMD EPYC).", "r²SCAN single point, 12 runs: from 6 s (5 atoms, 320 k-points, light settings) to 28 s (10 atoms, 160 k-points, spin-polarised, light settings) on 4 vCPUs (AMD EPYC), summing to 2.4 min.", "r²SCAN relaxation, 3 runs (5 atoms): from 14 s (864 k-points, 4 steps) to 21 s (360 k-points, spin-polarised, 5 steps) on 4 vCPUs (AMD EPYC), summing to 55 s.", "r²SCAN single point with band energies (5 atoms, 432 k-points, bands at 210 k-points): 14 s on 4 vCPUs (AMD EPYC).", "Together these used 15 vCPU-minutes."]}}